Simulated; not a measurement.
{"property": "capture of carriers at a defect's level", "host": "bixbyite In₂O₃", "formula": "In2O3", "space_group": "Ia-3", "defect": "N on a site of O", "symbol": "N_O", "level": "(0/-1)", "series": ["Capture at the levels of N_O in bixbyite In₂O₃", "Capture at the (0/-1) level of N_O in bixbyite In₂O₃, alone and with a neighbouring defect", "Capture at the (0/-1) level of defects on a site of O in bixbyite In₂O₃", "Capture at the (0/-1) level of N on an anion's site, in several hosts"], "method": "Every value is calculated by DFT, and not measured, in our plane-wave PAW DFT code. Each is under its method's name: the screened hybrid HSE06; DD-r²SCAN, which is r²SCAN with a share of 1/ε∞ = 0.232 of unscreened exact exchange; the middle-range hybrid HISS; or plain r²SCAN, whose gap is too narrow. The cell has 160 sites, on r²SCAN's lattice, with one mean-value k-point and smooth cutoffs centred on 510 eV (HSE06 and HISS) and 540 eV (DD-r²SCAN and r²SCAN). Each charge's start came from a search of many sites, shapes and spins in r²SCAN and HSE06, on an earlier build. HSE06 relaxed those starts. To find two states that a downhill path joins, one charge's structure is then given the other charge and relaxed. Each method relaxed both states at those spins, and followed each along the line through the minima, with closed shells kept unpolarised. Lower electronic states were searched for at both minima's structures, and not at the other points. The points take a looser SCF tolerance than the default, which moved a test's energy by under 0.2 meV. Where the carrier leaves its orbital on the defect, the difference of the two curves is extended as a straight line. Levels have Kumagai and Oba's correction (Phys. Rev. B 89, 195205), and count from that method's own band edges. The ions beyond the cell are added, as a second vibration that a point charge displaces, to the relaxation energies, Huang–Rhys factors, light, barriers and cross-sections. Cross-sections follow Alkauskas, Yan and Van de Walle (Phys. Rev. B 90, 075202), on each method's anharmonic curves. All take HSE06's electron–phonon coupling with the bands within 26 meV of the edge, uncorrected for the cell's charge, and a point charge's Sommerfeld factor at HSE06's harmonic mean mass. That analysis is by our own code. There is no spin–orbit coupling, dispersion term, vibrational entropy or narrowing of the gap by vibrations.", "lab_check": {"result": "This kind missed most of the marks that were set before it was compared with measurements. Only its levels passed. The figures are HSE06's, mostly for Si, Ge and GaN, and no gate oxide or silicon nitride was checked.", "levels": "Passed in HSE06 and DD-r²SCAN, and missed in the other two. 55 of 57 were found, and missed by 0.13 eV on average (10% of the gap), and by up to 0.67. DD-r²SCAN's missed by 0.13, HISS's by 0.18 and r²SCAN's by 0.28. Differences within a host missed by 0.14 eV, which is 90% of their mean size, though those over 0.2 eV had the right sign in 93% of pairs. The only three in oxides (Ga₂O₃ and ZnO) were all about 0.4 eV too shallow (34 to 71% of their depth). HSE06's gaps of GaN and AlN are 8% too narrow, and the other hybrids' 5 to 16% too wide. Oxides' gaps may be further off.", "relaxation_energies": "Missed. 20 were too large by 0.17 eV on average (53% of the measured mean), as an offset and not a factor, and the other hybrids' were larger still. In GaN about 0.07 eV of that comes from how the measured ones are defined. Changes within a host were good to 28%, and those over 0.1 eV had the right sign in 96% of pairs. Ten phonon energies were 37% too low, largely as they leave out the ions beyond the cell.", "light": "Missed. All 16 energies were too low, by 0.45 eV on average (17%; DD-r²SCAN's missed by 12% and HISS's by 11%) and by up to 1.3 in ZnO, though changes over 0.2 eV within a host all had the right sign. Ten widths in GaN were within 11% on average, but their order was unreliable.", "cross_sections": "Missed badly. 30 of 44 got a value. The 16 that release under three times their relaxation energy were off by a median factor of 10, and by up to 10⁵. The other 14 were off by a median factor of about 6,000, and by up to 10¹⁰ or more, nearly all too low, as were all 7 at attractive centres.", "barriers": "Missed. The cross-sections' own had a value for only 11, which missed by 0.02 eV on average, or as much as their size. Of the 16 classical barriers on the curves, 8 were under 0.1 eV, and the rest were 0.12 to 2.3 eV. So a high barrier or a small cross-section here doesn't show that the real capture is slow."}, "known_error": "A random sample, of 69 levels of 25 defects, was repeated in HSE06 in a cell about twice as large, at one k-point. In gaps over 2 eV the levels moved by 0.3% of the gap on average, the relaxation energies by 1.5% of their mean and the barriers by 5% of theirs. In narrower gaps those were 1.3%, 7% and 27%, the last mostly in a few cases. Cross-sections typically moved under twofold, but at worst by over 10⁵ (in Ge). By the later, fuller set of those repeats, about one in nine distances between the minima, and one in seven Huang–Rhys factors, moved by 10% or more. Searching 26 crossings in all coordinates changed their barriers by about 20% of their mean, and lowered 5 by over 0.1 eV. In a small cell, VASP's HSE06 repeated 172 sums of the two relaxation energies to 0.3% of their mean in the wider gaps, and to 0.5% in the narrower. In one more it ended in another electronic state, and was 55% higher. A barrier that rests on an extended curve is rough. Searching 61 defects again, with three times the random moves, found a lower state at 7 of their 183 stable charges (4%).", "definitions": "Q is the mass-weighted distance along the straight line from the higher charge's minimum (x = 0) to the lower's (x = 1). A charge's relaxation energy is its energy at the other's structure above its own minimum. Its phonon energy is from the cell's curvature along Q about that minimum, and its Huang–Rhys factor counts the phonons in its relaxation. A barrier on the curves is the least classical energy at which the two states meet, with the carrier at its band's edge. Tunnelling or a crossing off the line can make a real activation energy far lower, and a repulsive centre's field adds to it. Marcus's is (released − λ)²/4λ, for the mean relaxation energy λ, where the two are within twofold. A capture is inverted if it releases more than the final charge's relaxation energy. Light's energies are vertical ones, between the level and that band's edge. They're given where they lie in the gap and both charges keep the carrier on the defect, and don't show that it glows. A width is at half height, for a Gaussian. It takes one vibration along the line for all those in the cell, and so is narrower than they would give wherever soft and stiff ones both take part. A cross-section is for direct capture by many phonons alone, into one final structure, and is the coefficient over √(3kT/m), with the density-of-states mass. It leaves out capture through excited or hydrogen-like states, other vibrations, Auger capture and light, so a real one can be far larger. The carrier is taken to be in its band, though many oxides trap holes by themselves. A host's atom between the sites, with an empty site beside it, has sometimes just swung aside by about 1 Å, with its bonds whole. A small v is a vacancy.", "notes_with_values_in_HSE06_unless_they_name_another_method": ["In this host HSE06 traps a hole with no defect, about 0.12 eV from its band's edge. So a defect binds one only by as much as its level is deeper than that."], "band_gap_eV": {"HSE06": 2.6, "DD-r²SCAN": 3.52, "HISS": 3.55, "r²SCAN": 1.67}, "level_above_valence_band_eV": {"HSE06": 1.92, "DD-r²SCAN": 2.54, "HISS": 2.54, "r²SCAN": 1.28}, "distance_between_the_minima_u½Å": {"HSE06": 2.59, "DD-r²SCAN": 2.69, "HISS": 2.84, "r²SCAN": 2.32}, "longest_move_of_an_atom_Å": {"HSE06": 0.21, "DD-r²SCAN": 0.22, "HISS": 0.24, "r²SCAN": 0.18}, "part_of_each_relaxation_energy_from_ions_beyond_the_cell_eV": 0.22, "states": [{"charge": 0, "net_spin_μB": 1, "structure_in_HSE06": "One N lies on a 4-fold site of O, with 4 In at 2.13 to 2.48 Å.", "relaxation_energy_eV": {"HSE06": 0.92, "DD-r²SCAN": 1.02, "HISS": 1.13, "r²SCAN": 0.74}, "phonon_energy_meV": {"HSE06": 29, "DD-r²SCAN": 30, "HISS": 30, "r²SCAN": 29}, "Huang_Rhys_factor": {"HSE06": 27.0, "DD-r²SCAN": 30.0, "HISS": 34.0, "r²SCAN": 21.0}}, {"charge": -1, "net_spin_μB": 0, "structure_in_HSE06": "One N lies on a 4-fold site of O, with 4 In at 2.09 to 2.15 Å.", "relaxation_energy_eV": {"HSE06": 1.11, "DD-r²SCAN": 1.2, "HISS": 1.31, "r²SCAN": 0.93}, "phonon_energy_meV": {"HSE06": 37, "DD-r²SCAN": 38, "HISS": 38, "r²SCAN": 36}, "Huang_Rhys_factor": {"HSE06": 27.0, "DD-r²SCAN": 29.0, "HISS": 32.0, "r²SCAN": 23.0}}], "electron_capture": {"reaction": "N_O(0) + e⁻ → N_O(-1)", "centre": "neutral", "energy_released_eV": {"HSE06": 0.68, "DD-r²SCAN": 0.98, "HISS": 1.01, "r²SCAN": 0.38}, "barrier_on_the_curves_eV": {"HSE06": 0.04, "DD-r²SCAN": 0.01, "HISS": 0.02, "r²SCAN": 0.07}, "Marcus's_barrier_eV": {"HSE06": 0.03, "DD-r²SCAN": 0.0, "HISS": 0.01, "r²SCAN": 0.06}, "absorbed_light_that_frees_the_carrier_eV": {"HSE06": 1.6, "DD-r²SCAN": 2.0, "HISS": 2.13, "r²SCAN": 1.13}, "doubts_on_the_cross_section": "With the coupling at N_O(0) instead, HSE06 gives 6.7e-16 cm².", "direct_multiphonon_cross_section_at_300_K_cm²": {"HSE06": 4.3e-20, "DD-r²SCAN": 1.5e-19, "HISS": 1.2e-19, "r²SCAN": 8.7e-21}, "its_range_among_the_hybrids_in_decades": 0.5, "in_HSE06": {"coupling_eV_per_u½Å": 0.0002, "coupling_taken_at": "N_O(-1)", "Sommerfeld_factor_at_300_K": 1.0, "coefficient_at_300_K_cm³_per_s": 1.1e-12, "cross_section_cm²": {"150 K": 4.1e-20, "450 K": 4.2e-20}, "its_activation_energy_near_300_K_eV": 0.0}}, "hole_capture": {"reaction": "N_O(-1) + h⁺ → N_O(0)", "centre": "attractive", "energy_released_eV": {"HSE06": 1.92, "DD-r²SCAN": 2.54, "HISS": 2.54, "r²SCAN": 1.28}, "barrier_rests_on_an_extended_curve_in": "r²SCAN", "Marcus's_barrier_eV": {"HSE06": 0.2, "DD-r²SCAN": 0.46, "HISS": 0.36, "r²SCAN": 0.06}, "emitted_light_eV": {"HSE06": 1.0, "DD-r²SCAN": 1.52, "HISS": 1.41, "r²SCAN": 0.54}, "its_width_at_0_K_eV": {"HSE06": 0.43, "DD-r²SCAN": 0.45, "HISS": 0.47, "r²SCAN": 0.38}, "doubts_on_the_cross_section": "An attractive centre often captures much faster through its hydrogen-like states.", "direct_multiphonon_cross_section_at_300_K_cm²": {"HSE06": 1.2e-17, "DD-r²SCAN": 1.6e-21, "HISS": 4.4e-20, "r²SCAN": 3.9e-15}, "its_range_among_the_hybrids_in_decades": 3.9, "in_HSE06": {"coupling_eV_per_u½Å": 0.0085, "coupling_taken_at": "N_O(0)", "Sommerfeld_factor_at_300_K": 33.0, "coefficient_at_300_K_cm³_per_s": 6e-11, "cross_section_cm²": {"150 K": 6.3e-18, "450 K": 3e-17}, "its_activation_energy_near_300_K_eV": 0.05}}, "agreement_between_methods": {"the_level_lies": {"in the gap's upper half": "HSE06, DD-r²SCAN, HISS and r²SCAN"}, "the_lower_barrier_on_the_curves_is": {"the electron's": "HSE06, DD-r²SCAN, HISS and r²SCAN"}, "the_electron's_capture_is": {"not inverted": "HSE06, DD-r²SCAN, HISS and r²SCAN"}, "the_hole's_capture_is": {"inverted": "HSE06, DD-r²SCAN, HISS and r²SCAN"}, "range_of_λ_among_the_hybrids_as_percent_of_its_mean": 18}, "atoms_in_HSE06": {"orbital_that_takes_the_carrier": "By Löwdin's projections at x = 0.5 and one k-point, which can make like atoms differ, it has 63% on N1 (mostly p), 6% on In4 (mostly p) and 5% on O1 (mostly p), and 1% on the half of the atoms that is furthest from the defect.", "bonds_and_near_distances_that_change_most_Å_from_0_to_-1": ["In4–N1 2.482 → 2.154", "O2–In4 2.175 → 2.267", "O3–In4 2.177 → 2.263", "O1–In7 2.200 → 2.134", "O1–In6 2.221 → 2.156", "In5–O2 2.199 → 2.136"], "columns": "atom | place at x = 0, in Å from the defect's middle | move to x = 1, in Å | moments at x = 0 and 1, in μB | Bader charges likewise", "nearest_atoms": ["N1 | 0.00 0.00 0.00 | 0.11 0.09 0.15 | 0.73 0.00 | -1.18 -1.55", "In1 | 1.65 -0.91 -1.00 | -0.06 0.03 0.04 | 0.02 0.00 | 1.92 1.89", "In2 | -1.28 1.64 -0.66 | 0.08 -0.05 0.04 | 0.01 0.00 | 1.93 1.90", "In3 | -1.26 -0.90 1.55 | 0.06 0.01 -0.04 | 0.02 0.00 | 1.93 1.90", "In4 | 1.33 1.34 1.61 | -0.06 -0.07 -0.08 | 0.04 0.00 | 1.94 1.90", "O1 | 0.19 2.81 0.60 | 0.00 0.12 0.01 | 0.04 0.00 | -1.30 -1.32", "O2 | 2.83 0.55 0.25 | 0.13 -0.03 -0.03 | 0.03 0.00 | -1.30 -1.32", "O3 | -0.25 0.55 2.88 | -0.04 -0.03 0.10 | 0.03 0.00 | -1.30 -1.32", "In5 | 3.83 -0.89 1.57 | 0.01 0.00 -0.01 | 0.00 0.00 | 1.98 1.98", "In6 | 0.94 4.18 -0.98 | -0.01 0.01 0.01 | 0.00 0.00 | 1.97 1.97", "In7 | -1.25 4.17 1.56 | 0.00 0.02 -0.01 | 0.00 0.00 | 1.98 1.97"]}, "curves_in_HSE06": {"columns": "x | Q in u½Å | the cell's energy in eV above its own minimum, of N_O(0) | of N_O(-1). Brackets mark a point that the curve leaves out, as one charge's electrons are changing their state there or before it, and a dash one that wasn't obtained.", "points": ["-1.98 | -5.12 | 2.593 | –", "-1.45 | -3.74 | 1.397 | (3.796)", "-0.94 | -2.44 | 0.598 | (2.756)", "-0.45 | -1.17 | 0.138 | 1.730", "0.00 | 0.00 | 0.000 | 0.892", "0.25 | 0.65 | 0.043 | 0.526", "0.50 | 1.30 | 0.172 | 0.246", "0.75 | 1.94 | 0.390 | 0.065", "1.00 | 2.59 | 0.700 | 0.000", "1.37 | 3.55 | 1.344 | 0.169", "1.69 | 4.37 | 2.098 | 0.637", "1.98 | 5.14 | (3.052) | 1.443", "2.27 | 5.87 | – | 2.654"]}, "host_crystal": {"primitive_cell_Å": ["5.0785 5.0785 5.0785", "5.0785 -5.0785 -5.0785", "-5.0785 5.0785 -5.0785"], "supercell_matrix": [[-1, 1, 0], [-1, -1, -2], [-1, -2, -1]], "nearest_image_Å": 14.4, "means_over_directions_in_r²SCAN": {"optical_permittivity": 4.31, "static_permittivity": 10.5, "mean_longitudinal_optical_phonon_meV": 70}, "masses_of_one_band_and_valley_in_HSE06": {"electron": {"density_of_states": 0.22, "harmonic_mean": 0.22}, "hole": {"density_of_states": 5.0, "harmonic_mean": 4.4}}}, "run_times": ["HSE06 relaxation and search for lower electronic states in our DFT code, 3 runs (160 atoms): 22 to 27 s each on one H100.", "HSE06 in our DFT code: both charges' relaxations, the points of both curves, and the searches for lower electronic states (160 atoms): 222 s on one H100.", "HSE06 relaxation of the perfect supercell, and band edges in the primitive cell, in our DFT code (160 atoms): 18 s on one H200.", "HSE06 electron–phonon couplings with the band edges in our DFT code (160 atoms): 267 s on one H100.", "DD-r²SCAN in our DFT code: both charges' relaxations, the points of both curves, and the searches for lower electronic states (160 atoms): 308 s on one H100.", "DD-r²SCAN relaxation of the perfect supercell, and band edges in the primitive cell, in our DFT code (160 atoms): 17 s on one H100.", "HISS in our DFT code: both charges' relaxations, the points of both curves, and the searches for lower electronic states (160 atoms): 305 s on one H100.", "HISS relaxation of the perfect supercell, and band edges in the primitive cell, in our DFT code (160 atoms): 38 s on one H200.", "r²SCAN in our DFT code: both charges' relaxations, the points of both curves, and the searches for lower electronic states (160 atoms): 1,054 s on 32 vCPUs (AMD EPYC 9755).", "r²SCAN relaxation of the perfect supercell, and band edges in the primitive cell, in our DFT code (160 atoms): 28 s on 32 vCPUs (AMD EPYC)."]}